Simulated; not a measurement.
{"series": "Capture at the levels of B_Si–V_Si in 4H-SiC", "what_changes": "the charge", "about": "These values are gathered from the members' own records, and the series may have further members that aren't given here. A pair of members is compared in the methods that have both. The methods disagree on it if two put it in opposite orders, each by more than any stated margin, and it's otherwise too close to tell if one is within that margin. Signs are counted likewise. A percentage is null where the mean size is within the margin. Agreement between methods doesn't show that they're right.", "quantities": [{"quantity": "the level above the valence band, in eV", "methods_and_checks": ["DFT, in supercells of 120 to 224 sites, with the screened hybrid HSE06, r²SCAN with 1/ε∞ of exact exchange (DD-r²SCAN), the middle-range hybrid HISS and plain r²SCAN. Each has its own band edges and its own curves, along the line between the two charges' minima. A small v is a vacancy. HSE06's levels passed their lab check, missing 55 measured ones, mostly in Si, Ge and GaN, by 0.13 eV on average (10% of the gap), while HISS's and r²SCAN's failed it. HSE06's differences within a host missed by 0.14 eV, nearly their own mean size, its only three in oxides were about 0.4 eV too shallow, and no gate oxide or silicon nitride was checked."], "members": [{"member": "(0/-1)", "note": "It lies on the hexagonal site of Si and the quasi-cubic site of Si.", "HSE06": 1.52, "DD-r²SCAN": 1.66, "HISS": 1.49, "r²SCAN": 1.43}, {"member": "(-1/-2)", "note": "It lies on the hexagonal site of Si and the quasi-cubic site of Si. Its own record has further notes.", "HSE06": 2.46, "DD-r²SCAN": 2.54, "HISS": 2.5, "r²SCAN": 2.24}], "agreement": {"margin": 0.03, "all methods": {"on_each_member's_sign": {"disagree": 0}, "on_each_pair's_order": {"disagree": 0}}, "DD-r²SCAN against HSE06": {"on_each_member's_sign": {"disagree": 0}, "on_each_pair's_order": {"disagree": 0}, "mean_difference": 0.11, "mean_absolute_difference_as_percent_of_the_mean_size": 5.5, "mean_absolute_difference_in_changes_between_members_as_percent_of_their_mean_size": 6.4}, "HISS against HSE06": {"on_each_member's_sign": {"disagree": 0}, "on_each_pair's_order": {"disagree": 0}, "mean_difference": 0.005, "mean_absolute_difference_as_percent_of_the_mean_size": 1.8, "mean_absolute_difference_in_changes_between_members_as_percent_of_their_mean_size": 7.4}, "r²SCAN against HSE06": {"on_each_member's_sign": {"disagree": 0}, "on_each_pair's_order": {"disagree": 0}, "mean_difference": -0.155, "mean_absolute_difference_as_percent_of_the_mean_size": 7.8, "mean_absolute_difference_in_changes_between_members_as_percent_of_their_mean_size": 13.8}}}, {"quantity": "the mean of the two charges' relaxation energies, in eV", "methods_and_checks": ["DFT, in supercells of 120 to 224 sites, with the screened hybrid HSE06, r²SCAN with 1/ε∞ of exact exchange (DD-r²SCAN), the middle-range hybrid HISS and plain r²SCAN. Each has its own band edges and its own curves, along the line between the two charges' minima. A small v is a vacancy. These missed their lab check: 20 in HSE06, mostly in GaN, were too large by 0.17 eV on average (53% of their mean), as an offset and not a factor, though changes within a host were good to 28%."], "members": [{"member": "(0/-1)", "note": "It lies on the hexagonal site of Si and the quasi-cubic site of Si.", "HSE06": 0.36, "DD-r²SCAN": 0.37, "HISS": 0.4, "r²SCAN": 0.33}, {"member": "(-1/-2)", "note": "It lies on the hexagonal site of Si and the quasi-cubic site of Si. Its own record has further notes.", "HSE06": 0.37, "DD-r²SCAN": 0.37, "HISS": 0.42, "r²SCAN": 0.32}], "agreement": {"margin": 0.03, "all methods": {"on_each_member's_sign": {"disagree": 0}, "on_each_pair's_order": {"agree": 0, "disagree": 0}}, "DD-r²SCAN against HSE06": {"on_each_member's_sign": {"disagree": 0}, "on_each_pair's_order": {"agree": 0, "disagree": 0}, "mean_difference": 0.005, "mean_absolute_difference_as_percent_of_the_mean_size": 1.4, "mean_absolute_difference_in_changes_between_members_as_percent_of_their_mean_size": null}, "HISS against HSE06": {"on_each_member's_sign": {"disagree": 0}, "on_each_pair's_order": {"agree": 0, "disagree": 0}, "mean_difference": 0.045, "mean_absolute_difference_as_percent_of_the_mean_size": 12.3, "mean_absolute_difference_in_changes_between_members_as_percent_of_their_mean_size": null}, "r²SCAN against HSE06": {"on_each_member's_sign": {"disagree": 0}, "on_each_pair's_order": {"agree": 0, "disagree": 0}, "mean_difference": -0.04, "mean_absolute_difference_as_percent_of_the_mean_size": 11.0, "mean_absolute_difference_in_changes_between_members_as_percent_of_their_mean_size": null}}}, {"quantity": "the classical barrier to capturing an electron, in eV, where the level is in the gap and the curves give one under 2.5", "methods_and_checks": ["DFT, in supercells of 120 to 224 sites, with the screened hybrid HSE06, r²SCAN with 1/ε∞ of exact exchange (DD-r²SCAN), the middle-range hybrid HISS and plain r²SCAN. Each has its own band edges and its own curves, along the line between the two charges' minima. A small v is a vacancy. These missed their lab check: half of 16 in HSE06 were 0.12 to 2.3 eV where the measured activation energy is under 0.09, so a high one doesn't show that the real capture is slow."], "members": [{"member": "(0/-1)", "note": "It lies on the hexagonal site of Si and the quasi-cubic site of Si. HSE06's, DD-r²SCAN's and HISS's rest on an extended curve."}, {"member": "(-1/-2)", "note": "It lies on the hexagonal site of Si and the quasi-cubic site of Si. Its own record has further notes.", "HSE06": 0.07, "r²SCAN": 0.0}]}]}